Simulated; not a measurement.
{"formula": "UO2(O2)·4H2O", "space_group": "C2/c", "property": "spin–orbit splittings at the band edges", "method": {"name": "r²SCAN with spin–orbit coupling", "program": "dft", "known_error": "In our tests on 11 semiconductors with no atom heavier than tellurium, r²SCAN's split-off energies were typically 5% under the measured ones (in Carrier and Wei, arXiv:cond-mat/0403409), while its gaps are usually too narrow, and its spin splittings have had only one test against measurement (Sakano et al., arXiv:1205.3005)."}, "notes": ["The bands, and so the gap, were made self-consistent with spin–orbit coupling, with no atom moved.", "The crystal has an inversion, which with time reversal keeps every level twofold, so no band's spins are split.", "Coordinates of k are in the reciprocal axes of the conventional cell.", "The remaining notes are on the crystal's structure and ground state.", "Where empty 5f levels set the gap, that in r²SCAN+rVV10 can be far narrower than a hybrid functional's, and we haven't tested it against measurement.", "With spin–orbit coupling a gap in r²SCAN+rVV10 is usually too narrow, so it needn't be nearer the real one than the gap without."], "structure": {"cell": {"a": 13.683, "b": 6.575, "c": 8.521, "beta": 123.86}, "sites": [["U", "4a", 0, 0, 0], ["O", "8f", 0.0167, 0.2564, 0.086], ["O", "8f", 0.0634, 0.1187, 0.8063], ["O", "8f", 0.1589, 0.4884, 0.955], ["O", "8f", 0.2084, 0.0621, 0.674], ["H", "8f", 0.0971, 0.4161, 0.4305], ["H", "8f", 0.1187, 0.3597, 0.8945], ["H", "8f", 0.2594, -0.0452, 0.1261], ["H", "8f", 0.2408, 0.4566, 0.1871]], "relaxed_in": "r²SCAN+rVV10", "starting_structure": "a measured one from the Crystallography Open Database"}, "values": {"r²SCAN_gap_without_the_coupling_eV": 2.54, "r²SCAN_gap_with_the_coupling_eV": 2.36, "valence_top_at": "near k = (0.04, 0.46, 0)", "conduction_bottom_at": "Γ", "valence_spin_splitting_meV": 0, "valence_spin_splitting_coefficient_α_eV_Å": 0, "conduction_spin_splitting_meV": 0, "conduction_spin_splitting_coefficient_α_eV_Å": 0}, "ground_state": {"method": "r²SCAN+rVV10", "program": "dft", "energy_above_hull_meV_per_atom": 18, "magnetic_order": "none"}, "notes_on_the_results": {"notes": ["Without the coupling, the conduction edge at the zone-boundary point k = (0.5, 0.5, 0) has three levels within 97 meV. With it, the second pair of levels there lies 110 meV higher than the first, and the third 167 meV higher. The closest fit to one threefold level has a split-off energy of 114 meV. That doesn't count as a value, since they may be unrelated f levels of U.", "Without the coupling, the valence edge isn't a threefold level that lies clear of the other bands, so it gets no split-off energy."]}, "run_times": {"this_property": ["r²SCAN single point (34 atoms, 36 k-points): 19 s on 4 vCPUs (AMD EPYC).", "r²SCAN single point (34 atoms, 135 k-points): 11 s on 16 vCPUs (AMD EPYC).", "r²SCAN single point with band energies, 2 runs (34 atoms, 36 k-points): 7 s (bands at 18 k-points) and 13 s (bands at 84 k-points) on 16 vCPUs (AMD EPYC).", "r²SCAN+SOC single point with band energies (34 atoms, 36 k-points, with a search for the band edges over many further k-points): 6.0 min on 16 vCPUs (AMD EPYC).", "Together these used 1.8 vCPU-hours."]}}